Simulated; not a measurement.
{"formula": "Hf3ZrNb8", "space_group": "R3m", "property": "relaxed structure and formation energy", "method": {"name": "r²SCAN", "program": "dft", "known_error": "On alloys and other crystals with few anions or none in our tests, it missed measured formation enthalpies by 0.05 eV per atom and volumes by 1.5% on average. Its competing phases and elements may have used any of our builds. Put on one zero, their energies agreed within 0.13 meV per atom in nine of ten, but about one magnetic run in fifty ended in another state."}, "notes": ["A learned potential took the relaxation's first steps, and DFT finished it. No distortion of lower symmetry was looked for, except any that an order of spins or orbitals brings, so the crystal may be unstable against one.", "The values with spin–orbit coupling rest on a further run, with no atom moved and the spins started along c. All the others leave it out.", "The hull is built from a list of measured and predicted phases of these elements, in the same method. Most of those were relaxed by a learned potential and then loosely by DFT, which in a few left the potential's cell as it was.", "In our tests the cohesive energies of 22 transition metals missed by 0.4 eV per atom on average, and a compound carries its elements' errors in proportion.", "The states at the Fermi level are averaged over about 0.1 eV.", "A label such as Hf1 counts that element's sites, in the structure's order.", "The formation energy is relative to hcp Hf, ω-Zr (lower in r²SCAN than its usual form) and bcc Nb.", "Our list of phases has no other structure of this formula, so none was compared."], "caution": "Some of these results are doubtful; see the notes after them.", "structure": {"cell": {"a": 5.526, "c": 27.078}, "sites": [["Hf", "3a", 0, 0, 0], ["Hf", "3a", 0, 0, 0.1247], ["Hf", "3a", 0, 0, 0.4994], ["Zr", "3a", 0, 0, 0.6246], ["Nb", "3a", 0, 0, 0.3124], ["Nb", "3a", 0, 0, 0.812], ["Nb", "9b", 0.1665, 0.8335, 0.3959], ["Nb", "9b", 0.1668, 0.8332, 0.895]], "relaxed_in": "r²SCAN", "before_relaxation": {"source": "a calculated one from the Alexandria database", "space_group": "R3m", "cell": {"a": 5.543, "c": 27.175}, "sites": [["Hf", "3a", 0, 0, 0], ["Hf", "3a", 0, 0, 0.1248], ["Hf", "3a", 0, 0, 0.4996], ["Zr", "3a", 0, 0, 0.6247], ["Nb", "3a", 0, 0, 0.3125], ["Nb", "3a", 0, 0, 0.8121], ["Nb", "9b", 0.1664, 0.8336, 0.396], ["Nb", "9b", 0.1668, 0.8332, 0.8951]]}}, "values": {"formation_energy_eV_per_atom": 0.055, "energy_above_hull_meV_per_atom": 59, "cohesive_energy_eV_per_atom": 6.3, "band_gap_eV": 0.0, "states_at_fermi_level_per_eV_per_atom": 1.89, "unenhanced_sommerfeld_coefficient_mJ_per_K2_per_mol_of_atoms": 4.45, "density_g_per_cm3": 9.53, "volume_Å3_per_atom": 19.89, "magnetic_order": "ferromagnetic", "kind_of_order_is_decided_in_this_method": false, "net_moment_μB_per_formula_unit": 1.36, "formation_energy_with_spin_orbit_eV_per_atom": 0.054, "band_gap_with_spin_orbit_eV": 0.0, "dimensions_of_bonding": 3, "is_polar": true, "nearest_neighbours_Å": {"Nb–Nb": 2.75, "Hf–Nb": 3.22, "Zr–Nb": 3.24}, "neighbours": {"Hf1": "12 Nb (9 at 3.24 and 3 at 3.26 Å), 1 Hf at 3.38 Å and 3 Zr at 3.39 Å", "Hf2": "12 Nb (3 at 3.23 and 9 at 3.24 Å) and 4 Hf at 3.38 Å", "Hf3": "12 Nb (3 at 3.22 and 9 at 3.24 Å), 3 Hf at 3.38 Å and 1 Zr at 3.39 Å", "Zr": "12 Nb (3 at 3.24 and 9 at 3.25 Å) and 4 Hf at 3.39 Å", "Nb1": "6 Nb (3 at 2.77 and 3 at 2.78 Å), 3 Hf at 3.24 Å and 3 Zr at 3.24 Å [icosahedron]", "Nb2": "6 Nb (3 at 2.75 and 3 at 2.76 Å) and 6 Hf at 3.24 Å [icosahedron]", "Nb3": "6 Nb (1 at 2.75, 2 at 2.76 and 3 at 2.77 Å), 5 Hf (1 at 3.22 and 4 at 3.24 Å) and 1 Zr at 3.25 Å [icosahedron]", "Nb4": "6 Nb (3 at 2.76, 2 at 2.77 and 1 at 2.78 Å), 4 Hf (1 at 3.23, 2 at 3.24 and 1 at 3.26 Å) and 2 Zr at 3.25 Å [icosahedron]"}, "lowest_mixture_of_other_formulas": [{"formula": "Nb", "share_of_atoms": 0.667}, {"formula": "Hf", "share_of_atoms": 0.208}, {"formula": "HfZr2", "space_group": "P6/mmm", "share_of_atoms": 0.125, "formation_energy_eV_per_atom": -0.03, "structure_is_from": "OQMD"}], "energy_above_that_mixture_meV_per_atom": 59}, "notes_on_the_results": {"notes": ["The magnetic order is undecided, since the lowest states are too close to rank with confidence. DFT often gives a metal weak moments that the real one lacks, so this one's may not be real.", "Its states at the Fermi level have no value with spin–orbit coupling, since the ground state and the further runs with it and without it don't all have the same net moment, which may or may not be the coupling's doing.", "The moments vanish in a run with spin–orbit coupling, so the magnetic order that is given may exist only without it."]}, "run_times": {"relaxation_and_ground_state": ["The learned potential PET-MAD, first guess at the structure, which DFT may not use (12 atoms): 16 s on 4 vCPUs (AMD EPYC).", "r²SCAN single point, 11 runs (12 atoms): from 11 s (32 k-points, spin-polarised) to 90 s (392 k-points) on 4 vCPUs, summing to 7.8 min.", "r²SCAN single point (12 atoms, 392 k-points, spin-polarised): 35 s on 16 vCPUs (Intel Xeon).", "r²SCAN relaxation (12 atoms, 196 k-points, spin-polarised, 5 steps): 20 s on 16 vCPUs (AMD EPYC).", "r²SCAN single point with band energies (12 atoms, 392 k-points, bands at 98 k-points, spin-polarised): 52 s on 16 vCPUs (Intel Xeon).", "r²SCAN single point with density of states (12 atoms, 108 k-points, 864-point k-mesh for the density of states, spin-polarised): 40 s on 16 vCPUs (Intel Xeon).", "r²SCAN+SOC single point with density of states (12 atoms, 108 k-points, 864-point k-mesh for the density of states): 80 s on 16 vCPUs (AMD EPYC).", "Together these used 93 vCPU-minutes."]}}